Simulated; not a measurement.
{"formula": "CoIr", "space_group": "Cm", "property": "magnetocrystalline anisotropy and orbital moments", "method": {"name": "r²SCAN with spin–orbit coupling, in the projected form, by second variation, summed by tetrahedra, without the spins' canting", "program": "dft", "known_error": "On 20 ferromagnetic metals in our tests, given their measured structures and orders, it had the measured easy direction for 16 and the anisotropy constant within a factor of two for 10, but another order can reverse its sign. r²SCAN has no unique form for spins that can tilt. On 60 random magnets with small cells, in the DFT code but with smearing, older PAW data and coarser k-meshes, the spin–orbit part in its multicollinear form, which we trust less, differed from the projected form's by a median of 21%, and had the other sign for 6."}, "notes": ["The anisotropy field is 2K/M, the magnetic hardness is √(K/μ₀M²), and the bound on the energy product is for a coercivity as large as that field.", "With so heavy an element, second variation can be a third off a self-consistent result.", "The anisotropy is for 0 K, and includes the dipolar energy. We haven't tested the orbital moments against measurements.", "An element's sites are numbered as they come in the structure.", "The remaining notes are on the crystal's structure and ground state.", "r²SCAN puts the magnetic metals Cr, Fe and Co too low in energy beside many of their compounds, so one that has been made can seem unstable, most of all where that element is among its competing phases.", "r²SCAN can give a metal moments that are too large, or that the real one lacks, and can choose the wrong order."], "caution": "The crystal's structure or ground state is in some doubt; see the notes after the results.", "structure": {"cell": {"a": 9.555, "b": 2.666, "c": 6.21, "beta": 104.71}, "sites": [["Co", "2a", 0, 0, 0], ["Co", "2a", 0.0561, 0, 0.6022], ["Co", "2a", 0.3948, 0, 0.2728], ["Ir", "2a", 0.3399, 0, 0.6641], ["Ir", "2a", 0.6668, 0, 0.3276], ["Ir", "2a", 0.7221, 0, 0.9399]], "relaxed_in": "r²SCAN", "starting_structure": "a calculated one from the Alexandria database"}, "values": {"anisotropy_constant_MJ_per_m3": 8.83, "anisotropy_energy_meV_per_magnetic_atom": 1.4, "easy_axis": "[1 0 0.68]", "hard_axis": "[−0.14 0 1]", "direction_is_clear_of_the_k_point_error": true, "anisotropy_field_T": 20, "magnetic_hardness_parameter": 3.05, "bound_on_the_energy_product_kJ_per_m3": 238, "spin_magnetisation_T": 1.09, "orbital_moments_μB": {"spins along [1 0 0.68]": {"Co1": 0.096, "Co2": 0.097, "Co3": 0.101, "Ir1": 0.013, "Ir2": 0.052, "Ir3": 0.041}, "spins along b": {"Co1": 0.09, "Co2": 0.091, "Co3": 0.094, "Ir1": 0.049, "Ir2": 0.053, "Ir3": 0.049}}}, "ground_state": {"method": "r²SCAN", "program": "dft", "energy_above_hull_meV_per_atom": 28, "magnetic_order": "ferromagnetic"}, "notes_on_the_results": {"notes": ["Spin–orbit coupling is added to the collinear state by second variation. In r²SCAN the spin moments within atomic spheres are Co1 2.00, Co2 2.07, Co3 2.13, Ir1 0.36, Ir2 0.50, Ir3 0.52 μB. The magnetic atoms are taken to be those of Co1, Co2 and Co3.", "The easiest direction is [1 0 0.68]. Spins along b cost 1.41 meV per magnetic atom more, and along [−0.14 0 1], the hardest, 2.68. The barrier between the first two is K = 8.83 MJ/m³, to within about 0.21 from the k-points and how they are summed.", "In meV per magnetic atom, the energy along b less that along [1 0 0.68] is made of +1.42 from spin–orbit coupling in second variation with smearing, +0.00 from removing the smearing and −0.02 from the dipolar fields between the atoms (without a sample's shape). Half the change in each element's spin–orbit energy is Co −0.81, Ir +2.20. That splits what two elements cause together equally between them, and would add up to the first part if second order were exact.", "Orbital moments are means over a site's atoms, projected on orthogonalised (Löwdin) atomic orbitals, in second variation, and positive where parallel to the atom's spin.", "The dipolar part is summed over the spin density of the run without spin–orbit coupling. It leaves out each atom's field on itself, taking an atom to be all the points that lie nearest to it.", "In its projected form, r²SCAN sees the spin density only along the direction that is being tested, so a tilt of the spins away from that direction has no exchange field. Symmetry lets the spins cant when they lie along some of these directions. The projected form leaves out the energy of that canting, which can exceed the whole anisotropy, and reverse its sign.", "The finest k-mesh has 12,960 points. The directions' energies are summed on it by tetrahedra, which have no smearing but converge more slowly with the k-mesh. The density, the spin and orbital moments and the elements' shares have a Gaussian smearing of 0.1 eV. The PAW data and the cutoff, of 627 eV, are the defaults of the DFT code.", "The remaining notes are on the crystal's structure and ground state.", "Another structure of this formula, one from the Materials Project in space group P-6m2, lies 17 meV per atom below the crystal."]}, "run_times": {"this_property": ["r²SCAN single point (6 atoms, 480 k-points, spin-polarised): 31 s on 8 vCPUs (Intel Xeon).", "NumPy and SciPy, dipolar sum over the spin density: 2 s on 8 vCPUs (Intel Xeon).", "r²SCAN single point with force-theorem magnetic anisotropy, continued from the converged state, 2 runs (6 atoms, 480 k-points, spin-polarised): 4.8 min (3,840-point k-mesh for the non-self-consistent bands) and 14 min (12,960-point k-mesh for the non-self-consistent bands) on 8 vCPUs (Intel Xeon).", "Together these used 2.6 vCPU-hours."]}}